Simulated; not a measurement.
{"formula": "ScMn6Fe6", "space_group": "Immm", "property": "orbital make-up of the electronic states", "method": {"name": "r²SCAN, with Löwdin's projections of the states", "program": "our DFT code", "known_error": "In our tests on 61 crystals, our DFT code and VASP agreed within 0.05 eV on a centre and 1 point on a share nine times in ten, but another choice of orbitals often changes a share by 10 to 60% of itself, and typically moves a centre by 0.1 eV, or by 0.3 for an early metal's d and 0.7 for a metal's p."}, "notes": ["Our DFT code projects the states on free atoms' orbitals, made orthogonal by Löwdin's method, and our own script averages over energy, so counts and shares are approximate.", "A shell's centre is the mean energy of the middle 80% of its filled states, over all its element's atoms, and its marks are the means around their 10% and 90% points. Its count includes its share of the bonds, so a formally empty shell has one too.", "Energies are from the Fermi level, and states are counted down to −12 eV, or −17 for Sc 3d. A shell may have gaps between its marks, so its centre is a mean and needn't be a level. Weight in a distant band can pull a mark far out, and the centre too.", "Densities of states are of both spins, and are converged to about 5%, except beside narrow peaks and in dips. Those at the Fermi level are averaged over about 0.1 eV, so beside a steep edge they take in its tail.", "The rest of the states lies in shells that aren't named, such as most elements' outer s, or in no orbital, as between the atoms. Most metals' empty p shells aren't projected on, so their neighbours' counts and shares take in part of that weight.", "The d shell of Sc is wide enough to take in part of the neighbours' states, so its weight in the filled states and at the Fermi level can be too high.", "The remaining notes are on the crystal's structure and ground state.", "r²SCAN puts the magnetic metals Cr, Fe and Co too low in energy beside many of their compounds, so one that has been made can seem unstable, most of all where that element is among its competing phases.", "r²SCAN can give a metal moments that are too large, or that the real one lacks, and can choose the wrong order.", "r²SCAN's large moments on Mn made several metals' volumes over 5% too large in our tests."], "caution": "The crystal's structure or ground state is in some doubt; see the notes after the results.", "structure": {"cell": {"a": 4.75, "b": 8.459, "c": 8.668}, "sites": [["Sc", "2a", 0, 0, 0], ["Mn", "4g", 0, 0.3517, 0], ["Mn", "4h", 0, 0.2973, 0.5], ["Mn", "4i", 0, 0, 0.3582], ["Fe", "4j", 0.5, 0, 0.2283], ["Fe", "8k", 0.25, 0.25, 0.25]], "relaxed_in": "r²SCAN", "starting_structure": "a calculated one from the Alexandria database"}, "values": {"filled_shells": {"Sc 3d": {"electrons_per_atom": 1.9, "centre_eV": -1.96, "lower_mark_eV": -4.5, "upper_mark_eV": -0.3}, "Mn 3d": {"electrons_per_atom": 5.6, "centre_eV": -3.17, "lower_mark_eV": -4.6, "upper_mark_eV": -1.0}, "Fe 3d": {"electrons_per_atom": 6.8, "centre_eV": -2.52, "lower_mark_eV": -4.4, "upper_mark_eV": -0.7}}, "states_at_the_fermi_level_per_eV_per_atom": 0.64, "mean_states_per_eV_per_atom_in_ranges_from_the_fermi_level": {"−1.5 to 0 eV": 1.0, "−0.3 to 0 eV": 0.76, "0 to 0.3 eV": 0.7, "0 to 1.5 eV": 1.09}, "shares_at_the_fermi_level_percent": {"Fe 3d": 43, "Mn 3d": 32, "Sc 3d": 8, "the rest": 17}, "states_at_the_fermi_level_per_eV_per_atom_of_its_element": {"Sc 3d": 0.66, "Mn 3d": 0.44, "Fe 3d": 0.6}}, "ground_state": {"method": "r²SCAN", "program": "our DFT code", "energy_above_hull_meV_per_atom": 85, "magnetic_order": "antiferromagnetic", "kind_of_order_is_decided_in_this_method": false}, "notes_on_the_results": {"notes": ["Within 1.5 eV of the Fermi level the density of states, per eV and atom and averaged over about 0.1 eV, is highest (1.61) at the upper end of that range. Within 1.5 eV of the Fermi level it is lowest (0.64) at −0.05 eV.", "The remaining notes are on the crystal's structure and ground state.", "The magnetic order is undecided, since the lowest states are too close to rank with confidence.", "A non-collinear magnetic order, of which none was calculated, is likely to be lower.", "In its magnetic order, a distortion shifts atoms by up to 0.03 Å, which is averaged out in the structure that is given."]}, "run_times": {"this_property": ["Our DFT code, r²SCAN single point with density of states (26 atoms, 160 k-points, 896-point k-mesh for the density of states, spin-polarised): 2.4 min on 16 vCPUs (AMD EPYC)."]}}